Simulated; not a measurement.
{"formula": "Hf5Co4Zn", "space_group": "P4/mmm", "property": "orbital make-up of the electronic states", "method": {"name": "r²SCAN, with Löwdin's projections of the states", "program": "our DFT code", "known_error": "In our tests on 61 crystals, our DFT code and VASP agreed within 0.05 eV on a centre and 1 point on a share nine times in ten, but another choice of orbitals often changes a share by 10 to 60% of itself, and typically moves a centre by 0.1 eV, or by 0.3 for an early metal's d and 0.7 for a metal's p."}, "notes": ["Our DFT code projects the states on free atoms' orbitals, made orthogonal by Löwdin's method, and our own script averages over energy, so counts and shares are approximate.", "A shell's centre is the mean energy of the middle 80% of its filled states, over all its element's atoms, and its marks are the means around their 10% and 90% points. Its count includes its share of the bonds, so a formally empty shell has one too.", "In our tests against measurement (in arXiv:1505.05245 and arXiv:2007.11150), r²SCAN put the d states of Zn and Cd 1.6 to 3.2 eV too high.", "Energies are from the Fermi level, and states are counted down to −12 eV, or −17 for Hf 5d and Zn 3d. A shell may have gaps between its marks, so its centre is a mean and needn't be a level. Weight in a distant band can pull a mark far out, and the centre too.", "Densities of states are of both spins, and are converged to about 5%, except beside narrow peaks and in dips. Those at the Fermi level are averaged over about 0.1 eV, so beside a steep edge they take in its tail.", "The rest of the states lies in shells that aren't named, such as most elements' outer s, or in no orbital, as between the atoms. Most metals' empty p shells aren't projected on, so their neighbours' counts and shares take in part of that weight.", "These states are calculated without spin–orbit coupling, which would split Hf 5d.", "The remaining notes are on the crystal's structure and ground state.", "r²SCAN puts the magnetic metals Cr, Fe and Co too low in energy beside many of their compounds, so one that has been made can seem unstable, most of all where that element is among its competing phases.", "r²SCAN can give a metal moments that are too large, or that the real one lacks, and can choose the wrong order."], "caution": "The crystal's structure or ground state is in some doubt; see the notes after the results.", "values": {"filled_shells": {"Hf 5d": {"electrons_per_atom": 3.2, "centre_eV": -2.45, "lower_mark_eV": -4.6, "upper_mark_eV": -0.5}, "Co 3d": {"electrons_per_atom": 7.7, "centre_eV": -2.51, "lower_mark_eV": -3.9, "upper_mark_eV": -1.4}, "Zn 3d": {"electrons_per_atom": 9.9, "centre_eV": -7.33, "lower_mark_eV": -7.5, "upper_mark_eV": -7.1}}, "states_at_the_fermi_level_per_eV_per_atom": 0.4, "mean_states_per_eV_per_atom_in_ranges_from_the_fermi_level": {"−1.5 to 0 eV": 0.69, "−0.3 to 0 eV": 0.53, "0 to 0.3 eV": 0.37, "0 to 1.5 eV": 0.76}, "shares_at_the_fermi_level_percent": {"Hf 5d": 65, "Co 3d": 16, "the rest": 19}, "states_at_the_fermi_level_per_eV_per_atom_of_its_element": {"Hf 5d": 0.51, "Co 3d": 0.16, "Zn 3d": 0.013}}, "structure": {"cell": {"a": 3.18, "c": 16.109}, "sites": [["Hf", "1a", 0, 0, 0], ["Hf", "2g", 0, 0, 0.1962], ["Hf", "2g", 0, 0, 0.3925], ["Co", "2h", 0.5, 0.5, 0.098], ["Co", "2h", 0.5, 0.5, 0.2957], ["Zn", "1d", 0.5, 0.5, 0.5]], "relaxed_in": "r²SCAN", "starting_structure": "a calculated one from the Alexandria database"}, "ground_state": {"method": "r²SCAN", "program": "our DFT code", "energy_above_hull_meV_per_atom": 10, "magnetic_order": "antiferromagnetic", "kind_of_order_is_decided_in_this_method": false}, "notes_on_the_results": {"notes": ["Within 1.5 eV of the Fermi level the density of states, per eV and atom and averaged over about 0.1 eV, is highest (1.63) at the lower end of that range. Within 1.5 eV of the Fermi level it is lowest (0.33) at +0.85 eV.", "The remaining notes are on the crystal's structure and ground state.", "The magnetic order is undecided, since the lowest states are too close to rank with confidence."]}, "run_times": {"this_property": ["Our DFT code, r²SCAN single point with density of states (20 atoms, 363 k-points, 1,323-point k-mesh for the density of states, spin-polarised): 2.1 min on 16 vCPUs (AMD EPYC)."]}}